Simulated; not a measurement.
{"molecule": "FeCp(SiH3)(CO)", "what": "How carbonyl(cyclopentadienyl)(silyl)iron ionises, takes up an electron and breaks into ions, in the gas", "formula": "C6H8FeOSi", "ligands": {"Cp": "cyclopentadienyl", "SiH3": "silyl", "CO": "carbonyl"}, "about": "Each species is calculated as one molecule in vacuum, in its lowest form found. Molecules are chosen to fill series, and some have never been made.", "series": ["The ions of FeCp(CO)X, in the gas", "Ions by the loss of Cp from FeCp(CO)X, in the gas", "Ions by the loss of X from FeCp(CO)X, in the gas", "Ions by the loss of CO from FeCp(CO)X, in the gas"], "method": {"program": "PySCF 2.15.1, with density fitting. Our own code converges most of its orbitals, by direct minimisation, moves the atoms, and does some of its sums in a faster order.", "structures": "Relaxed in ωB97X-D3(BJ) and def2-TZVP (def2-SVP on C and H past 12 atoms), with core potentials beyond Kr, and with diffuse s and p functions for an anion. Differences of its forces gave the harmonic vibrations. Hirshfeld's charges and spins rest on spherical, spin-restricted Hartree–Fock atoms in their ground configurations, with fractional fillings.", "search": "A neutral's shapes, conformers and spins were searched with the learned potential OrbMol-v2, and then with DFT. Each ion was relaxed in its likely spins, first in def2-SVP, from the neutral's structure, from forms that the potential proposed and, with up to 8 atoms, from stretched and bent ones. It's the lowest form that any start reached, even if its bonds changed. Other isomers weren't searched for, and may lie lower. For Fe(SiH3)(CO)⁺, a low form with other bonds that the search had passed over was then tried in ωB97M-V. Whatever its spin, such a further form is given only if, with the shared terms, it's over 0.05 eV below the first in ωB97M-V, and below it in another functional too.", "energies": "Differences of single points on those structures, with all electrons and scalar relativity (X2C), in x2c-TZVPPall with diffuse s, p and d functions (on H, x2c-TZVPall with a diffuse s). Each electronic state is the lowest found in ωB97X-D3(BJ), and the other methods start from it. Open shells are unrestricted, and so is a singlet where that was found to lower it. The main method is ωB97M-V, whose VV10 term is added after convergence, and B2GP-PLYP is a double hybrid. Each species has the spin that is lowest in ωB97M-V, unless all three other functionals put another lower. PBE0, and r²SCAN more so, tend to spread a hole or an extra electron too widely, which makes such ions too stable. An anion counts only if it holds its electron, in ωB97M-V and at its own structure, since the energy of one that doesn't depends on the basis.", "shared_terms": "Every method's value includes the same spin–orbit shift, from two-component X2C with Boettger's screening, in a split-valence basis, with 30% exact and 70% non-collinear Slater exchange, whose spin part is scaled where a transition metal's spin would otherwise change. In tests that scaling itself lowered a state by up to 0.14 eV (2% of an ionisation energy), and which states had it isn't recorded. The shift can also miss much of a degenerate level's lowering, which matters most in small radicals of heavy metals. Adiabatic values and thresholds are for 0 K, with the same unscaled zero-point energies. Vertical ones have none. An affinity is positive where the anion lies below the neutral.", "neutrals_whose_search_was_refined_in_PBE0-D3(BJ)_in_dft": ["FeCp(SiH3)(CO)", "Cp", "SiH3", "CO"]}, "checks_against_measurements": ["On 24 measured vertical ionisation energies of transition metals' compounds (d⁰ and d¹⁰ halides and oxides, metallocenes and two carbonyls), ωB97M-V is off by a mean of 0.22 eV (2.3%), which passes the limit of 5% that was set beforehand, as do its trends. It had no case like this one, so this counts as unchecked.", "On 23 measured adiabatic ionisation energies of transition metals' compounds (small oxides, carbonyls, Cp compounds and three monofluorides), ωB97M-V is off by a mean of 0.22 eV (2.9%), which passes the limit of 5% that was set beforehand, as do its trends. It had no case like this one, so this counts as unchecked.", "On 36 measured adiabatic electron affinities of transition metals' compounds (mostly oxides and carbonyls, with only two halides), ωB97M-V is off by a mean of 0.20 eV (9.8%), which passes the limit of 12% that was set beforehand, as do its trends. It had no case like this one, so this counts as unchecked.", "On 14 measured vertical detachment energies (two thirds of them of metal halides' closed-shell anions), ωB97M-V is off by a mean of 0.13 eV (2.7%), but that is too few to judge. It gave no value for 1 more. Its mean signed error is -2.0%, and its largest is 0.22 eV. Its differences between related molecules are 17% off, and 5 of the 5 that are clearly not zero have the right sign. The other methods' mean errors are PBE0-D3(BJ) 11.1% on 14, r²SCAN-D4 15.0% on 14, B2GP-PLYP-D3(BJ) 5.4% on 14, CCSD(T) 1.2% on 14.", "On 16 measured thresholds of dissociative ionisation (of halomethanes, three hydrides and three carbonyls), ωB97M-V is off by a mean of 0.25 eV (2.1%), which passes the limit of 3% that was set beforehand, as do its trends. It had no case like this one, so this counts as unchecked.", "Vertical affinities and the other thresholds have no check of their own."], "check_of_the_search": "120 of these molecules, of up to 25 atoms, were drawn at random and calculated again from other starts, with twice the search. Of 63 main-group ones, 59 kept their ionisation energies and adiabatic affinity within 0.05 eV (about 0.5% of an ionisation energy), and in 1 a value changed by over 0.2 eV or only one search found the ion. Of 57 with a transition metal, 54 kept their ionisation energies and adiabatic affinity within 0.05 eV (about 0.5% of an ionisation energy), and in none a value changed by over 0.2 eV or only one search found the ion.", "check_in_a_second_code": "Psi4 1.11 repeated ωB97M-V's single points for 56 small molecules drawn at random, from its own first guess and with no search for the electronic state. Of 99 adiabatic ionisation energies and affinities, 88 agree within 0.02 eV (about 0.2% of an ionisation energy, or 1% of an affinity), and 9 differ by over 0.1 eV. In 8 of those Psi4's total energies are the higher, as they would be if it stopped in a higher state. The median difference is 0.3 meV. ", "doubts": ["Some of these results are doubtful; see the notes after them."], "ionisation": {"vertical_ionisation_energy": {"eV": {"ωB97M-V": 7.82, "PBE0-D3(BJ)": 7.71, "r²SCAN-D4": 7.88, "B2GP-PLYP-D3(BJ)": 8.26}, "agreement": "They agree on its sign, and span 0.55 eV (7% of ωB97M-V's).", "of_which_eV": {"spin–orbit": 0.0}}, "adiabatic_ionisation_energy": {"the_ion_is": "rearranged", "eV": {"ωB97M-V": 6.83, "PBE0-D3(BJ)": 6.92, "r²SCAN-D4": 6.76, "B2GP-PLYP-D3(BJ)": 6.89}, "agreement": "They agree on its sign, and span 0.16 eV (2% of ωB97M-V's).", "of_which_eV": {"zero-point": 0.07, "spin–orbit": 0.0}}, "the_ion's_relaxation_from_the_neutral's_structure_in_ωB97M-V_eV": -1.06, "the_orbital_that_is_emptied_in_ωB97M-V": {"percent_on": {"Fe 3d": 81, "C 2p": 11, "O 2p": 5}, "rms_radius_Å": 1.2, "without_that_electron_it_is_a": "quartet"}, "notes": ["FeCp(SiH3)(CO)⁺ has 1 new Fe–H contact at a bonding distance (1.67 Å).", "A spectrum is unlikely to show the adiabatic value, since that form is so unlike the neutral, and a barrier may lie between them.", "In the search's def2-SVP, the lowest form with the neutral's bonds is a quartet 0.7 eV higher, which may not be a minimum."]}, "attachment": {"vertical_electron_affinity": {"eV": {"ωB97M-V": 1.2, "PBE0-D3(BJ)": 1.15, "r²SCAN-D4": 1.43, "B2GP-PLYP-D3(BJ)": 0.66}, "agreement": "They agree on its sign, and span 0.77 eV (64% of ωB97M-V's).", "of_which_eV": {"spin–orbit": 0.0}}, "adiabatic_electron_affinity": {"eV": {"ωB97M-V": 1.52, "PBE0-D3(BJ)": 1.51, "r²SCAN-D4": 1.82, "B2GP-PLYP-D3(BJ)": 1.2}, "agreement": "They agree on its sign, and span 0.62 eV (41% of ωB97M-V's).", "of_which_eV": {"zero-point": 0.05, "spin–orbit": 0.0}}, "anion's_vertical_detachment_energy": {"eV": {"ωB97M-V": 1.74, "PBE0-D3(BJ)": 1.68, "r²SCAN-D4": 1.97, "B2GP-PLYP-D3(BJ)": 1.29}, "agreement": "They agree on its sign, and span 0.68 eV (39% of ωB97M-V's).", "of_which_eV": {"spin–orbit": 0.0}}, "the_ion's_relaxation_from_the_neutral's_structure_in_ωB97M-V_eV": -0.27, "the_extra_electron's_orbital_in_the_relaxed_anion_in_ωB97M-V": {"percent_on": {"Fe 3d": 88, "C 2p": 6}, "rms_radius_Å": 1.1, "without_that_electron_it_is_a": "triplet"}}, "breaking": {"a_threshold_is": "The least energy that an electron has to bring, for two parts at rest in their lowest forms. An ion can appear later than that, since no barrier or rate of breaking is calculated, and attachment happens only at the molecule's resonances, which aren't calculated either. A negative threshold means that the step gives out energy. To break a bond into neutrals or an ion pair, an electron usually has to excite the molecule first, which can take several eV more than the energy given. Only the breaks that are listed were calculated, and another, such as one within a ligand or the loss of H2 or HX, may need less.", "breaks": [{"parts": [{"species": "Fe(SiH3)(CO)", "name": "carbonyl(silyl)iron", "spins": {"Fe(SiH3)(CO)": "quartet", "Fe(SiH3)(CO)⁺": "triplet", "Fe(SiH3)(CO)⁻": "triplet"}, "in_ωB97M-V_eV": {"adiabatic ionisation energy, to Fe(SiH3)(CO)⁺ (rearranged)": 7.57, "adiabatic electron affinity": 1.17}, "notes": ["Fe(SiH3)(CO)⁺ has 1 new Fe–H contact at a bonding distance (1.72 Å).", "In the search's def2-SVP, the lowest form with the neutral's bonds is a quintet 0.1 eV higher, which may not be a minimum."]}, {"species": "Cp", "name": "cyclopentadienyl radical", "spins": {"Cp": "doublet", "Cp⁺": "triplet", "Cp⁻": "singlet"}, "in_ωB97M-V_eV": {"adiabatic ionisation energy": 8.32, "adiabatic electron affinity": 1.78}}], "thresholds": [{"bond dissociation energy at 0 K": "FeCp(SiH3)(CO) → Fe(SiH3)(CO) + Cp", "eV": {"ωB97M-V": 3.13, "PBE0-D3(BJ)": 3.05, "r²SCAN-D4": 3.47, "B2GP-PLYP-D3(BJ)": 3.36}, "agreement": "They agree on its sign, and span 0.42 eV (13% of ωB97M-V's).", "of_which_eV": {"zero-point": -0.23, "spin–orbit": 0.0}}, {"dissociative ionisation": "e⁻ + FeCp(SiH3)(CO) → Fe(SiH3)(CO)⁺ (rearranged) + Cp + 2 e⁻", "eV": {"ωB97M-V": 10.7, "PBE0-D3(BJ)": 10.76, "r²SCAN-D4": 11.15, "B2GP-PLYP-D3(BJ)": 11.13}, "agreement": "They agree on its sign, and span 0.45 eV (4% of ωB97M-V's).", "of_which_eV": {"zero-point": -0.22, "spin–orbit": 0.0}, "dissociation_energy_of_FeCp(SiH3)(CO)⁺_into_these_in_ωB97M-V_eV": 3.87}, {"dissociative ionisation": "e⁻ + FeCp(SiH3)(CO) → Fe(SiH3)(CO) + Cp⁺ + 2 e⁻", "eV": {"ωB97M-V": 11.44, "PBE0-D3(BJ)": 11.29, "r²SCAN-D4": 11.67, "B2GP-PLYP-D3(BJ)": 11.54}, "agreement": "They agree on its sign, and span 0.38 eV (3% of ωB97M-V's).", "of_which_eV": {"zero-point": -0.15, "spin–orbit": 0.0}, "dissociation_energy_of_FeCp(SiH3)(CO)⁺_into_these_in_ωB97M-V_eV": 4.61}, {"dissociative attachment": "e⁻ + FeCp(SiH3)(CO) → Fe(SiH3)(CO)⁻ + Cp", "eV": {"ωB97M-V": 1.96, "PBE0-D3(BJ)": 1.89, "r²SCAN-D4": 2.11, "B2GP-PLYP-D3(BJ)": 2.75}, "agreement": "They agree on its sign, and span 0.86 eV (44% of ωB97M-V's).", "of_which_eV": {"zero-point": -0.29, "spin–orbit": 0.0}, "dissociation_energy_of_FeCp(SiH3)(CO)⁻_into_these_in_ωB97M-V_eV": 3.48}, {"dissociative attachment": "e⁻ + FeCp(SiH3)(CO) → Fe(SiH3)(CO) + Cp⁻", "eV": {"ωB97M-V": 1.34, "PBE0-D3(BJ)": 1.31, "r²SCAN-D4": 1.79, "B2GP-PLYP-D3(BJ)": 1.52}, "agreement": "They agree on its sign, and span 0.48 eV (36% of ωB97M-V's).", "of_which_eV": {"zero-point": -0.23, "spin–orbit": 0.0}, "dissociation_energy_of_FeCp(SiH3)(CO)⁻_into_these_in_ωB97M-V_eV": 2.87}, {"ion pair": "e⁻ + FeCp(SiH3)(CO) → Fe(SiH3)(CO)⁺ (rearranged) + Cp⁻ + e⁻", "eV": {"ωB97M-V": 8.92, "PBE0-D3(BJ)": 9.03, "r²SCAN-D4": 9.47, "B2GP-PLYP-D3(BJ)": 9.3}, "agreement": "They agree on its sign, and span 0.55 eV (6% of ωB97M-V's).", "of_which_eV": {"zero-point": -0.21, "spin–orbit": 0.0}}]}, {"parts": [{"species": "FeCp(CO)", "name": "carbonyl(cyclopentadienyl)iron", "spins": {"FeCp(CO)": "quartet", "FeCp(CO)⁺": "quintet", "FeCp(CO)⁻": "triplet"}, "in_ωB97M-V_eV": {"adiabatic ionisation energy": 6.94, "adiabatic electron affinity": 0.55}}, {"species": "SiH3", "name": "silyl radical", "spins": {"SiH3": "doublet", "SiH3⁺": "singlet", "SiH3⁻": "singlet"}, "in_ωB97M-V_eV": {"adiabatic ionisation energy": 7.97, "adiabatic electron affinity": 1.45}}], "thresholds": [{"bond dissociation energy at 0 K": "FeCp(SiH3)(CO) → FeCp(CO) + SiH3", "eV": {"ωB97M-V": 2.03, "PBE0-D3(BJ)": 1.9, "r²SCAN-D4": 2.11, "B2GP-PLYP-D3(BJ)": 2.61}, "agreement": "They agree on its sign, and span 0.71 eV (35% of ωB97M-V's).", "of_which_eV": {"zero-point": -0.13, "spin–orbit": 0.0}}, {"dissociative ionisation": "e⁻ + FeCp(SiH3)(CO) → FeCp(CO)⁺ + SiH3 + 2 e⁻", "eV": {"ωB97M-V": 8.97, "PBE0-D3(BJ)": 8.96, "r²SCAN-D4": 9.52, "B2GP-PLYP-D3(BJ)": 9.46}, "agreement": "They agree on its sign, and span 0.56 eV (6% of ωB97M-V's).", "of_which_eV": {"zero-point": -0.16, "spin–orbit": 0.0}, "dissociation_energy_of_FeCp(SiH3)(CO)⁺_into_these_in_ωB97M-V_eV": 2.13}, {"dissociative ionisation": "e⁻ + FeCp(SiH3)(CO) → FeCp(CO) + SiH3⁺ + 2 e⁻", "eV": {"ωB97M-V": 10.0, "PBE0-D3(BJ)": 10.12, "r²SCAN-D4": 10.45, "B2GP-PLYP-D3(BJ)": 10.63}, "agreement": "They agree on its sign, and span 0.63 eV (6% of ωB97M-V's).", "of_which_eV": {"zero-point": -0.11, "spin–orbit": 0.0}, "dissociation_energy_of_FeCp(SiH3)(CO)⁺_into_these_in_ωB97M-V_eV": 3.16}, {"dissociative attachment": "e⁻ + FeCp(SiH3)(CO) → FeCp(CO)⁻ + SiH3", "eV": {"ωB97M-V": 1.48, "PBE0-D3(BJ)": 1.33, "r²SCAN-D4": 1.25, "B2GP-PLYP-D3(BJ)": 1.7}, "agreement": "They agree on its sign, and span 0.45 eV (30% of ωB97M-V's).", "of_which_eV": {"zero-point": -0.19, "spin–orbit": 0.0}, "dissociation_energy_of_FeCp(SiH3)(CO)⁻_into_these_in_ωB97M-V_eV": 3.0}, {"dissociative attachment": "e⁻ + FeCp(SiH3)(CO) → FeCp(CO) + SiH3⁻", "eV": {"ωB97M-V": 0.58, "PBE0-D3(BJ)": 0.58, "r²SCAN-D4": 0.84, "B2GP-PLYP-D3(BJ)": 1.37}, "agreement": "They agree on its sign, and span 0.79 eV (136% of ωB97M-V's).", "of_which_eV": {"zero-point": -0.18, "spin–orbit": 0.0}, "dissociation_energy_of_FeCp(SiH3)(CO)⁻_into_these_in_ωB97M-V_eV": 2.1}, {"ion pair": "e⁻ + FeCp(SiH3)(CO) → FeCp(CO)⁺ + SiH3⁻ + e⁻", "eV": {"ωB97M-V": 7.52, "PBE0-D3(BJ)": 7.65, "r²SCAN-D4": 8.25, "B2GP-PLYP-D3(BJ)": 8.21}, "agreement": "They agree on its sign, and span 0.73 eV (10% of ωB97M-V's).", "of_which_eV": {"zero-point": -0.21, "spin–orbit": 0.0}}]}, {"parts": [{"species": "FeCp(SiH3)", "name": "(cyclopentadienyl)(silyl)iron", "spins": {"FeCp(SiH3)": "quintet", "FeCp(SiH3)⁺": "quartet", "FeCp(SiH3)⁻": "quartet"}, "in_ωB97M-V_eV": {"adiabatic ionisation energy, to FeCp(SiH3)⁺ (rearranged)": 7.16, "adiabatic electron affinity": 1.36}, "notes": ["FeCp(SiH3)⁺ has 1 new Fe–H contact at a bonding distance (1.74 Å) and 1 new C–Si contact at a bonding distance (2.03 Å).", "In the search's def2-SVP, the lowest form with the neutral's bonds is a sextet 1.2 eV higher, which may not be a minimum."]}, {"species": "CO", "name": "carbon monoxide", "spins": {"CO": "singlet", "CO⁺": "doublet"}, "in_ωB97M-V_eV": {"adiabatic ionisation energy": 14.21}, "notes": ["No form of CO⁻ was found that holds its electron and lies less than 1 eV above CO, in ωB97X-D3(BJ) and without zero-point energy."]}], "thresholds": [{"bond dissociation energy at 0 K": "FeCp(SiH3)(CO) → FeCp(SiH3) + CO", "eV": {"ωB97M-V": 0.83, "PBE0-D3(BJ)": 1.05, "r²SCAN-D4": 1.81, "B2GP-PLYP-D3(BJ)": 1.43}, "agreement": "They agree on its sign, and span 0.98 eV (118% of ωB97M-V's).", "of_which_eV": {"zero-point": -0.15, "spin–orbit": 0.0}}, {"dissociative ionisation": "e⁻ + FeCp(SiH3)(CO) → FeCp(SiH3)⁺ (rearranged) + CO + 2 e⁻", "eV": {"ωB97M-V": 7.99, "PBE0-D3(BJ)": 8.26, "r²SCAN-D4": 8.9, "B2GP-PLYP-D3(BJ)": 8.44}, "agreement": "They agree on its sign, and span 0.91 eV (11% of ωB97M-V's).", "of_which_eV": {"zero-point": -0.07, "spin–orbit": 0.0}, "dissociation_energy_of_FeCp(SiH3)(CO)⁺_into_these_in_ωB97M-V_eV": 1.16}, {"dissociative ionisation": "e⁻ + FeCp(SiH3)(CO) → FeCp(SiH3) + CO⁺ + 2 e⁻", "eV": {"ωB97M-V": 15.04, "PBE0-D3(BJ)": 15.03, "r²SCAN-D4": 15.64, "B2GP-PLYP-D3(BJ)": 15.46}, "agreement": "They agree on its sign, and span 0.61 eV (4% of ωB97M-V's).", "of_which_eV": {"zero-point": -0.15, "spin–orbit": 0.0}, "dissociation_energy_of_FeCp(SiH3)(CO)⁺_into_these_in_ωB97M-V_eV": 8.21}, {"dissociative attachment": "e⁻ + FeCp(SiH3)(CO) → FeCp(SiH3)⁻ + CO", "eV": {"ωB97M-V": -0.53, "PBE0-D3(BJ)": -0.09, "r²SCAN-D4": 0.45, "B2GP-PLYP-D3(BJ)": -0.03}, "agreement": "They disagree on its sign, and span 0.98 eV (185% of ωB97M-V's).", "of_which_eV": {"zero-point": -0.22, "spin–orbit": 0.0}, "dissociation_energy_of_FeCp(SiH3)(CO)⁻_into_these_in_ωB97M-V_eV": 1.0}, {"ion pair": "e⁻ + FeCp(SiH3)(CO) → FeCp(SiH3)⁻ + CO⁺ + e⁻", "eV": {"ωB97M-V": 13.69, "PBE0-D3(BJ)": 13.89, "r²SCAN-D4": 14.28, "B2GP-PLYP-D3(BJ)": 14.0}, "agreement": "They agree on its sign, and span 0.59 eV (4% of ωB97M-V's).", "of_which_eV": {"zero-point": -0.22, "spin–orbit": 0.0}}]}], "notes": ["In ωB97M-V the lowest dissociative ionisation here is e⁻ + FeCp(SiH3)(CO) → FeCp(SiH3)⁺ (rearranged) + CO + 2 e⁻, at 7.99 eV. It's the lowest in the other methods too.", "Of the thresholds given, the lowest whose ion keeps its own bonds is e⁻ + FeCp(SiH3)(CO) → FeCp(CO)⁺ + SiH3 + 2 e⁻, at 8.97 eV.", "In ωB97M-V the lowest dissociative attachment here is e⁻ + FeCp(SiH3)(CO) → FeCp(SiH3)⁻ + CO, at -0.53 eV. It's the lowest in the other methods too."]}, "structures": [{"species": "FeCp(SiH3)(CO)", "spin": "triplet", "⟨S²⟩_in_ωB97M-V": 2.07, "spins_relaxed": ["singlet", "triplet"], "electronic_energies_of_other_low_spins_over_this_one_eV": {"singlet": {"ωB97M-V": 0.39, "PBE0-D3(BJ)": 0.41, "r²SCAN-D4": 0.22, "B2GP-PLYP-D3(BJ)": 0.49, "note": "This is a mixture of spins (⟨S²⟩ is 0.68 in ωB97M-V), so the pure singlet's gap may differ much."}}, "in_ωB97X-D3(BJ)": {"parts": [{"part": "Fe", "count": 1, "Hirshfeld_charge_e": 0.1, "Hirshfeld_spin": 2.03}, {"part": "Cp", "count": 1, "distances_Å": {"Fe–C": [2.113, 2.125, 2.164, 2.225, 2.238]}, "Hirshfeld_charge_e": 0.04, "Hirshfeld_spin": 0.06}, {"part": "SiH3", "count": 1, "distances_Å": {"Fe–Si": 2.33}, "Hirshfeld_charge_e": -0.11, "Hirshfeld_spin": -0.04}, {"part": "CO", "count": 1, "distances_Å": {"Fe–C": 1.783}, "Hirshfeld_charge_e": -0.02, "Hirshfeld_spin": -0.06}], "angles_degrees": {"C–Fe–Cp": [138], "C–Fe–Si": [85], "Cp–Fe–Si": [124]}, "zero_point_energy_eV": 3.231, "atoms_Å": "Fe 0.000 0.000 0.000; C 1.578 1.312 -0.503; C 0.741 2.061 0.391; C 0.696 1.379 1.620; C 1.526 0.213 1.519; C 2.105 0.196 0.221; H 1.838 1.597 -1.522; H 0.189 2.966 0.136; H 0.111 1.668 2.493; H 1.707 -0.508 2.317; H 2.803 -0.547 -0.166; Si -1.008 0.310 -2.078; H -0.165 -0.406 -3.087; H -1.013 1.750 -2.471; H -2.402 -0.181 -2.277; C -1.601 -0.581 0.528; O -2.644 -0.917 0.861"}}, {"species": "FeCp(SiH3)(CO)⁺", "spin": "doublet", "⟨S²⟩_in_ωB97M-V": 0.78, "spins_relaxed": ["doublet", "quartet", "sextet"], "electronic_energies_of_other_low_spins_over_this_one_eV": {"quartet": {"ωB97M-V": 0.1, "PBE0-D3(BJ)": 0.15, "r²SCAN-D4": 0.79, "B2GP-PLYP-D3(BJ)": 0.35}}, "starts_relaxed": {"by the learned potential": 52, "by DFT": 7}, "in_ωB97X-D3(BJ)": {"parts": [{"part": "Fe", "count": 1, "Hirshfeld_charge_e": 0.1, "Hirshfeld_spin": 1.04}, {"part": "Cp", "count": 1, "distances_Å": {"Fe–C": [2.061, 2.089, 2.109, 2.114, 2.125]}, "Hirshfeld_charge_e": 0.41, "Hirshfeld_spin": 0.0}, {"part": "SiH3", "count": 1, "distances_Å": {"Fe–Si": 2.143}, "Hirshfeld_charge_e": 0.34, "Hirshfeld_spin": -0.05}, {"part": "CO", "count": 1, "distances_Å": {"Fe–C": 1.832}, "Hirshfeld_charge_e": 0.14, "Hirshfeld_spin": 0.01}], "angles_degrees": {"C–Fe–Cp": [129], "C–Fe–Si": [89], "Cp–Fe–Si": [123]}, "zero_point_energy_eV": 3.299, "atoms_Å": "Fe 0.000 0.000 0.000; C 1.808 0.439 0.887; C 1.588 1.341 -0.211; C 0.412 2.083 0.069; C -0.102 1.646 1.322; C 0.774 0.648 1.852; H 2.638 -0.262 0.980; H 2.220 1.433 -1.094; H -0.049 2.829 -0.580; H -1.010 2.016 1.800; H 0.698 0.174 2.830; Si -1.172 -1.457 1.048; H -1.651 -0.271 0.032; H -1.509 -2.799 0.531; H -1.730 -1.236 2.397; C 0.593 -1.337 -1.103; O 1.002 -2.163 -1.757"}}, {"species": "FeCp(SiH3)(CO)⁻", "spin": "doublet", "⟨S²⟩_in_ωB97M-V": 0.79, "spins_relaxed": ["doublet", "quartet"], "electronic_energies_of_other_low_spins_over_this_one_eV": {"quartet": {"ωB97M-V": 0.49, "PBE0-D3(BJ)": 0.41, "r²SCAN-D4": 0.94, "B2GP-PLYP-D3(BJ)": 0.4}}, "starts_relaxed": {"by the learned potential": 48, "by DFT": 6}, "in_ωB97X-D3(BJ)": {"parts": [{"part": "Fe", "count": 1, "Hirshfeld_charge_e": -0.07, "Hirshfeld_spin": 1.09}, {"part": "Cp", "count": 1, "distances_Å": {"Fe–C": [2.114, 2.133, 2.148, 2.151, 2.205]}, "Hirshfeld_charge_e": -0.31, "Hirshfeld_spin": 0.02}, {"part": "SiH3", "count": 1, "distances_Å": {"Fe–Si": 2.273}, "Hirshfeld_charge_e": -0.34, "Hirshfeld_spin": -0.02}, {"part": "CO", "count": 1, "distances_Å": {"Fe–C": 1.715}, "Hirshfeld_charge_e": -0.27, "Hirshfeld_spin": -0.1}], "angles_degrees": {"C–Fe–Cp": [139], "C–Fe–Si": [88], "Cp–Fe–Si": [129]}, "zero_point_energy_eV": 3.178, "atoms_Å": "Fe 0.000 0.000 0.000; C 1.944 0.770 -0.312; C 1.352 1.443 0.800; C 1.075 0.467 1.801; C 1.556 -0.801 1.341; C 2.059 -0.621 0.032; H 2.278 1.223 -1.245; H 1.124 2.508 0.866; H 0.603 0.659 2.765; H 1.479 -1.748 1.877; H 2.458 -1.402 -0.616; Si -0.510 -0.717 -2.096; H 0.682 -1.145 -2.937; H -1.146 0.309 -3.022; H -1.444 -1.889 -2.306; C -1.567 -0.508 0.476; O -2.622 -0.904 0.805"}}], "notes_on_the_results": {"doubts": ["ωB97M-V lies 0.44 eV outside the other functionals' range for e⁻ + FeCp(SiH3)(CO) → FeCp(SiH3)⁻ + CO, so the main value is unsure. In smaller compounds of transition metals where it did so, CCSD(T) usually lay towards the others.", "The double hybrid lies 0.63 eV outside the other functionals' range for e⁻ + FeCp(SiH3)(CO) → Fe(SiH3)(CO)⁻ + Cp. Either side may be wrong, as where one determinant describes a species badly.", "In the reference determinant of B2GP-PLYP-D3(BJ), FeCp(SiH3)(CO) is a mixture of spins (⟨S²⟩ is 2.20, against 2.00 for a pure triplet), which makes B2GP-PLYP-D3(BJ) less sure.", "The quartet of FeCp(SiH3)(CO)⁺ lies too close to its doublet to be sure of its spin.", "In the reference determinant of B2GP-PLYP-D3(BJ), FeCp(SiH3)(CO)⁺ is a mixture of spins (⟨S²⟩ is 1.11, against 0.75 for a pure doublet), which makes B2GP-PLYP-D3(BJ) less sure.", "In the reference determinant of B2GP-PLYP-D3(BJ), FeCp(SiH3)(CO)⁻ is a mixture of spins (⟨S²⟩ is 1.38, against 0.75 for a pure doublet), which makes B2GP-PLYP-D3(BJ) less sure.", "The quintet of Fe(SiH3)(CO)⁺ lies too close to its triplet to be sure of its spin.", "In ωB97M-V, Fe(SiH3)(CO)⁺ is a mixture of spins (⟨S²⟩ is 2.44, against 2.00 for a pure triplet), and no energy is corrected for that.", "In ωB97M-V, Fe(SiH3)(CO)⁻ is a mixture of spins (⟨S²⟩ is 2.45, against 2.00 for a pure triplet), and no energy is corrected for that.", "In the reference determinant of B2GP-PLYP-D3(BJ), FeCp(CO) is a mixture of spins (⟨S²⟩ is 4.20, against 3.75 for a pure quartet), which makes B2GP-PLYP-D3(BJ) less sure.", "The methods disagree on the spin of FeCp(CO)⁺: the triplet is lower in r²SCAN-D4, by up to 0.03 eV. The relaxed FeCp(CO)⁺ is taken as the quintet in every method.", "In ωB97M-V, FeCp(CO)⁻ is a mixture of spins (⟨S²⟩ is 2.39, against 2.00 for a pure triplet), and no energy is corrected for that.", "In the reference determinant of B2GP-PLYP-D3(BJ), FeCp(SiH3)(CO)⁺ at the neutral's structure is a mixture of spins (⟨S²⟩ is 4.13, against 3.75 for a pure quartet), which makes B2GP-PLYP-D3(BJ) less sure.", "In B2GP-PLYP-D3(BJ), FeCp(SiH3)(CO)⁺ at the neutral's structure slid away from the electronic state that it started in.", "In the reference determinant of B2GP-PLYP-D3(BJ), FeCp(SiH3)(CO)⁻ at the neutral's structure is a mixture of spins (⟨S²⟩ is 1.48, against 0.75 for a pure doublet), which makes B2GP-PLYP-D3(BJ) less sure.", "In the reference determinant of B2GP-PLYP-D3(BJ), FeCp(SiH3)(CO) at the anion's structure is a mixture of spins (⟨S²⟩ is 2.17, against 2.00 for a pure triplet), which makes B2GP-PLYP-D3(BJ) less sure."]}, "run_times": ["ωB97X-D3(BJ) relaxations of a neutral species, with its vibrations, and its single points in four functionals and with spin–orbit coupling, and its ions at that structure, its Hartree–Fock orbitals and its dipole in small fields, in PySCF, 3 runs (13 to 17 atoms): 1,437 to 2,529 s each on 8 vCPUs (AMD EPYC).", "search over the ions' shapes, conformers and spins, with the learned potential OrbMol-v2, 6 runs (4 to 17 atoms): 14 to 184 s each on 4 vCPUs (AMD EPYC).", "ωB97X-D3(BJ) relaxations of a cation, with its vibrations, and its single points in four functionals and with spin–orbit coupling, in PySCF, 3 runs (13 to 17 atoms): 1,734 to 3,370 s each on 8 vCPUs (AMD EPYC).", "ωB97X-D3(BJ) relaxations of an anion, with its vibrations, and its single points in four functionals and with spin–orbit coupling, in PySCF, 3 runs (13 to 17 atoms): 1,101 to 3,127 s each on 8 vCPUs (AMD EPYC).", "search over shapes, conformers and spins, with the learned potential OrbMol-v2, 3 runs (7 to 15 atoms): 51 to 100 s each on 4 vCPUs (AMD EPYC).", "ωB97X-D3(BJ) relaxations of a neutral species, with its vibrations, and its single points in four functionals and with spin–orbit coupling, and its ions at that structure, its Hartree–Fock orbitals and its dipole in small fields, in PySCF, 4 runs (2 to 10 atoms): 21 to 1,502 s each on 4 vCPUs (AMD EPYC, Intel Xeon).", "ωB97X-D3(BJ) relaxations of a cation, with its vibrations, and its single points in four functionals and with spin–orbit coupling, in PySCF, 4 runs (2 to 10 atoms): 26 to 1,345 s each on 4 vCPUs (AMD EPYC).", "ωB97X-D3(BJ) relaxations of an anion, with its vibrations, and its single points in four functionals and with spin–orbit coupling, in PySCF, 3 runs (4 to 10 atoms): 55 to 1,780 s each on 4 vCPUs (AMD EPYC).", "ωB97X-D3(BJ) relaxations of a cation, with a single point in ωB97M-V, in PySCF (7 atoms): 59 s on 4 vCPUs (AMD EPYC).", "ωB97X-D3(BJ) relaxations of an anion, in PySCF (2 atoms): 14 s on 4 vCPUs (AMD EPYC)."]}